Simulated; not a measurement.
{"formula": "AuSb2", "space_group": "P-3m1", "property": "Mössbauer parameters", "of": {"nucleus": "197Au"}, "method": {"name": "r²SCAN+rVV10", "program": "dft", "known_error": "Those of linear gold(I) were 11 to 38% too small, and those of square-planar gold(III) up to 1.9 mm/s off, most of all where the measured one is near zero."}, "notes": ["Spin–orbit coupling is left out, which can move the gradients at and beside Au and Sb. In our tests it moved some heavy elements' by next to nothing, and Bi's in Bi₂Se₃ by over half.", "The line was fitted to shifts from −1.47 to +2.45 mm/s, so one outside that range may be further off."], "caution": "The crystal's structure or ground state is in some doubt; see the notes after the results.", "structure": {"cell": {"a": 4.116, "c": 5.006}, "sites": [["Au", "1a", 0, 0, 0], ["Sb", "2d", "1/3", "2/3", 0.2942]], "relaxed_in": "r²SCAN+rVV10", "starting_structure": "a calculated one from the Alexandria database"}, "values": {"sites": {"Au": {"isomer_shift_mm_per_s": null, "quadrupole_splitting_mm_per_s": 0.43, "Vzz_1e21_V_per_m2": 4.03, "asymmetry": 0, "Vzz_axis": "along c"}}}, "ground_state": {"method": "r²SCAN+rVV10", "program": "dft", "energy_above_hull_meV_per_atom": 33, "magnetic_order": "none"}, "notes_on_the_results": {"notes": ["The parameters are for atoms at rest. Velocities are for the γ ray of 77.3 keV. The splitting has the sign of eQVzz, for the ground level's tabulated quadrupole moment Q of +547 mb (Stone, IAEA, INDC(NDS)-0833, 2021).", "At Au the isomer shift comes out as +3.45 mm/s.", "By Löwdin's projections in the DFT code, Au's d orbitals hold 9.57 electrons, and dxy + dx²−y² − (dxz + dyz)/2 − dz² is −0.02, with z along the axis of Vzz. These counts move charge from anions to cations, so they compare only between sites with like neighbours, and to about 0.03 electron. A positive imbalance makes Vzz more positive, but uneven p orbitals, which aren't counted, often outweigh it.", "The isomer shift is against a source in Pt, from the density at the nucleus by a straight line that is fitted to the measured shifts of 12 sites. It misses those by nearly a fifth of their range, so the shift isn't given as a value.", "The remaining notes are on the crystal's structure and ground state.", "The crystal lies 33 meV per atom above another structure of this formula, a measured one (COD 9016730) in space group Pa-3."]}, "run_times": {"this_property": ["r²SCAN+rVV10 single point with electric field gradients (3 atoms, 13,122 k-points): 98 s on 4 vCPUs (Intel Xeon).", "r²SCAN+rVV10 single point with electric field gradients on a coarser k-mesh as a check (3 atoms, 6,174 k-points): 89 s on 4 vCPUs (Intel Xeon).", "r²SCAN+rVV10 single point (3 atoms, 3,328 k-points): 30 s on 4 vCPUs (Intel Xeon).", "Together these used 14 vCPU-minutes."]}}